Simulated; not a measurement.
{"formula": "Pa2Co4GaP3", "space_group": "P-4m2", "property": "band gap", "method": {"name": "HSE06, without phonons or spin–orbit coupling", "program": "dft", "known_error": "In our tests HSE06 closed several narrow gaps, of up to 0.3 eV, and an optical one of 0.75 eV. A zero can also be false where the real crystal has a lower symmetry."}, "notes": ["The run keeps the crystal's symmetry, so it could miss a gap that needs orbitals or charges to order.", "The remaining notes are on the crystal's structure and ground state.", "Few compounds of Pa have been made, so a missing competing phase is likelier than usual.", "DFT can miss strong correlation in the 5f bands of protactinium, so the real states at the Fermi level may be quite different.", "r²SCAN can give a metal moments that are too large, or that the real one lacks, and can choose the wrong order."], "caution": "The crystal's structure or ground state is in some doubt; see the notes after the results.", "values": {"band_gap_eV": 0.0}, "structure": {"cell": {"a": 3.905, "c": 9.268}, "sites": [["Pa", "2g", 0, 0.5, 0.2447], ["Co", "1a", 0, 0, 0], ["Co", "1b", 0.5, 0.5, 0], ["Co", "2g", 0, 0.5, 0.6354], ["Ga", "1c", 0.5, 0.5, 0.5], ["P", "1d", 0, 0, 0.5], ["P", "2g", 0, 0.5, 0.8716]], "relaxed_in": "r²SCAN", "starting_structure": "a calculated one from the Alexandria database"}, "ground_state": {"method": "r²SCAN", "program": "dft", "energy_above_hull_meV_per_atom": 0, "band_gap_eV": 0.0, "band_gap_with_spin_orbit_eV": 0.0, "magnetic_order": "antiferromagnetic", "kind_of_order_is_decided_in_this_method": false}, "notes_on_the_results": {"notes": ["The remaining notes are on the crystal's structure and ground state.", "The magnetic order is undecided, since the lowest states are too close to rank with confidence."]}, "run_times": {"this_property": ["HSE06 single point with band energies (20 atoms, 50 k-points, bands at 5 k-points, spin-polarised): 20 min on 16 vCPUs (Intel Xeon).", "HSE06 single point (20 atoms, 50 k-points, spin-polarised): 9.0 min on 16 vCPUs (Intel Xeon).", "Together these used 7.7 vCPU-hours."]}}